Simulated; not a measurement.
{"formula": "Ag2SnSe3", "space_group": "Imm2", "property": "Seebeck coefficient against doping and temperature", "of": {"carriers": "electrons"}, "method": {"name": "Boltzmann equation at a constant relaxation time, on HSE06's bands with spin–orbit coupling, as our own script fitted them to its levels and r²SCAN's", "program": "The DFT code and BoltzTraP2 26.3.1", "known_error": "In our tests on five undoped semimetals at 300 K, it had the wrong sign in two, and missed the measured coefficients by 8 to 79 μV/K, while it gave another, Fe₂VAl, a false gap of about 1 eV. In later tests with the DFT code on ScAs and WSi₂, whose bands overlap by over 1 eV, it had the right signs, and missed their small coefficients by up to 7 μV/K. In our tests on 16 doped crystals with gaps under 1 eV in r²SCAN, it missed 66 measured coefficients by 20 μV/K in the median, and nine in ten by under 70."}, "notes": ["BoltzTraP2 interpolated the bands from 400 k-points that symmetry leaves distinct, and misses further points near the edges by about 3 meV.", "The undoped values hang on the gap, and the coefficient above all on the assumption that electrons and holes have the same relaxation time.", "Each mass is that of one parabolic band with as many electrons and the same conductivity or Seebeck coefficient. Those are of the electrons alone, and count the undoped crystal's own among them.", "The values without an axis are for grains of all orientations side by side.", "While one sign of carrier conducts, the coefficient depends on how the relaxation time changes with energy, and not on its length. The second set of values has scattering in proportion to the density of states, which in doped crystals missed measurements by more, nearly always falling short, and sometimes had the wrong sign.", "Doping only moves the Fermi level in the static crystal's bands, which is crude at 10²¹ per cm³. Phonon drag and polarons are left out, and whether the crystal can be so doped or so heated isn't calculated.", "The remaining notes are on the crystal's structure and ground state.", "r²SCAN+rVV10 puts Cu's and Ag's filled d levels too high, so such a compound's gap is typically 0.6 to 1.1 eV too narrow, and can close."], "caution": "Some of these results are doubtful; see the notes after them.", "structure": {"cell": {"a": 4.216, "b": 12.638, "c": 6.156}, "sites": [["Ag", "4d", 0, 0.3357, 0], ["Sn", "2a", 0, 0, 0.0338], ["Se", "2b", 0, 0.5, 0.2707], ["Se", "4d", 0, 0.1679, 0.2512]], "relaxed_in": "r²SCAN+rVV10", "starting_structure": "a calculated one from the Open Quantum Materials Database"}, "values": {"seebeck_coefficient_microvolt_per_K": null}, "ground_state": {"method": "r²SCAN+rVV10", "program": "dft", "energy_above_hull_meV_per_atom": 34, "magnetic_order": "none"}, "notes_on_the_results": {"notes": ["The fit to HSE06's levels misses by more than our check allows. So the figures are only a guide, and aren't counted as this crystal's values.", "The bands are r²SCAN's, corrected by a fit to HSE06's own levels at 65 k-points. Near the edges the fit misses a point that is left out of it by about 48 meV, on average.", "The bands have a gap of 0.14 eV, against an overlap of 0.02 eV in r²SCAN with spin–orbit coupling. A narrow gap or an overlap can change much with the method, and these results with it. HSE06 was made self-consistent on a thin k-mesh, which can widen a narrow gap by about 0.05 eV.", "Within 0.3 eV of their bottom, the conduction bands have minima at Γ (one valley). Near the valence band's top the fit misses one of HSE06's own levels by 63 meV. Near the conduction band's bottom the fit misses one of HSE06's own levels by 43 meV, so a valley there may be only the fit's, and the electrons' masses and coefficients may be well off.", "If the real crystal has a gap, even HSE06 may leave it too narrow or closed, since the structure was relaxed without one, which can move the bonds that set it.", "The undoped crystal's own electrons and holes change the coefficient by 10 μV/K or more up to 10¹⁸ per cm³ at 300 K, up to 10¹⁹ at 600 K and up to 10¹⁹ at 900 K, and the second set's often at heavier doping and lower temperature too. Those values hang on the gap, and on giving electrons and holes the same relaxation time.", "A null Seebeck coefficient at one doping is where the Fermi level would lie over 0.5 eV beyond the gap, which wasn't calculated.", "The highest power factor is sought among the dopings of 10¹⁷ to 10²¹ per cm³ that give the coefficient the carriers' own sign, and leave the Fermi level within 0.5 eV of the gap. At 300, 600 and 900 K it is still rising at one of those limits. At 300 and 600 K its coefficient is under 100 μV/K in size, so the carriers' own conduction of heat would leave a poor thermoelectric.", "The remaining notes are on the crystal's structure and ground state.", "Another structure of this formula, one built by analogy in space group Cc, lies 16 meV per atom below the crystal."]}, "run_times": {"this_property": ["r²SCAN single point, 2 runs (6 atoms): 8 s (72 k-points) and 24 s (540 k-points) on 4 vCPUs (AMD EPYC).", "r²SCAN single point with band energies, 2 runs (6 atoms, 320 k-points): 13 s (bands at 210 k-points) and 27 s (bands at 711 k-points) on 16 vCPUs (AMD EPYC).", "r²SCAN single point with band energies, 2 runs (6 atoms, 320 k-points): 21 s (bands at 18 k-points) and 23 s (bands at 36 k-points) on 4 vCPUs (AMD EPYC).", "r²SCAN+SOC single point with band energies, 8 runs (6 atoms, 320 k-points): from 21 s (bands at 4 k-points) to 68 s (bands at 143 k-points) on 16 vCPUs, summing to 4.6 min.", "Gaussian-process model of a hybrid's correction to the bands, 5 runs: 1 to 3 s each on 4 vCPUs (AMD EPYC), summing to 10 s.", "HSE06+SOC single point with band energies, 4 runs (6 atoms, 32 k-points, light settings): from 2.0 min (bands at 12 k-points) to 2.5 min (bands at 18 k-points) on 16 vCPUs (AMD EPYC), summing to 9.1 min.", "BoltzTraP2, band interpolation and Boltzmann transport (6 atoms, 10 bands, 400 irreducible k-points): 19 s on 4 vCPUs (AMD EPYC).", "BoltzTraP2, band interpolation and search for valleys (6 atoms, 10 bands, 400 irreducible k-points): 15 s on 4 vCPUs (AMD EPYC).", "Together these used 3.9 vCPU-hours."]}}